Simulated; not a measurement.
{"formula": "CuSnF6", "space_group": "P-1", "property": "surface energy and band edges", "of": {"face": "(0 3 2)", "termination": "3 F, with CuSn at 0.14 Å beneath it as cut"}, "method": {"name": "r²SCAN on a slab, with HSE06 for the band edges that are marked so", "program": "dft", "known_error": "Magnets with a gap are untested, and on ten faces of other crystals ionisation energies were on average 0.8 eV too low in r²SCAN and 0.4 eV off in HSE06, and up to 1.7 and 1.1 too low."}, "notes": ["The slab was started in the crystal's magnetic order, and no other was tried at the face.", "The band edges are the crystal's own, and leave out the face's states in the gap.", "The moments are sizes, for each element's outermost atoms, however deep those lie. Each is within a sphere whose radius is about 0.4 of its atom's shortest bond, so a change in that bond at the face changes the value by that alone.", "The cut breaks 5.7 Cu–F (1.93 to 2.21 Å) and 5.7 Sn–F (1.94 to 2.00 Å) bonds per nm², for the two new faces together.", "The slab's atoms weren't shaken in DFT, so any distortion that orders the orbitals at the face may have been missed. In our tests with a U on six faces whose ions have a choice of orbitals, shaking lowered two surface energies, by 12 and 23%.", "The slab is bare and stoichiometric. A learned potential (PET-OMat) chose its cut and starting positions, from which r²SCAN relaxed it, with its middle held. A reconstruction may have been missed.", "The values leave out spin–orbit coupling.", "The remaining notes are on the crystal's structure and ground state.", "r²SCAN can choose the wrong magnetic order, or give one to a crystal that really has none."], "caution": "Some of these results are doubtful; see the notes after them.", "structure": {"cell": {"a": 5.023, "b": 5.081, "c": 5.404, "alpha": 63.18, "beta": 89.68, "gamma": 62.08}, "sites": [["Cu", "1a", 0, 0, 0], ["Sn", "1f", 0.5, 0, 0.5], ["F", "2i", 0.1212, 0.1247, 0.2484], ["F", "2i", 0.2435, 0.1371, 0.7519], ["F", "2i", 0.4056, 0.4703, 0.2645]], "relaxed_in": "r²SCAN", "starting_structure": "a measured one from the Crystallography Open Database", "slab": {"atoms": 176, "thickness_A": 16.4, "surface_cell": {"a": 5.02, "b": 27.99, "gamma": 91.5}}}, "values": {"surface_energy_J_per_m2": 0.71, "ionisation_energy_eV": 8.32, "electron_affinity_eV": 7.18, "ionisation_energy_hse06_eV": 10.34, "electron_affinity_hse06_eV": 5.74, "gap_at_face_eV": 0.72, "filled_surface_states_above_valence_top_eV": 0.13, "empty_surface_states_below_conduction_bottom_eV": 0.3, "tensile_surface_stress_averaged_over_directions_N_per_m": -0.1, "outer_atoms_move_out_from_slab_middle_A": {"F": {"least": 0.05, "greatest": 1.1}}, "moment_within_spheres_of_topmost_atoms_μB": {"Cu": 0.69}, "their_moment_within_spheres_in_the_crystal_μB": {"Cu": 0.8}}, "ground_state": {"method": "r²SCAN", "program": "dft", "energy_above_hull_meV_per_atom": 0, "magnetic_order": "antiferromagnetic", "kind_of_order_is_decided_in_this_method": false}, "notes_on_the_results": {"notes": ["Relaxing forms new Sn–F bonds of 1.91 Å in place of severed ones.", "It moves F atoms by up to 1.9 Å, so the values are of a face that has rearranged, and may no longer end as it was cut.", "The remaining notes are on the crystal's structure and ground state.", "The magnetic order is undecided, since the lowest states are too close to rank with confidence.", "The gap depends on the order: in r²SCAN and on the same k-points, another state, with a net moment of 1.0 μB per formula unit, has a gap that is 0.14 eV narrower.", "Without a U, the gap in r²SCAN of a compound with moments on an open d shell can be several times too narrow."]}, "run_times": {"this_property": ["The learned potential PET-OMat, first guess at the structure, which DFT may not use (16 atoms): 10 s on 4 vCPUs (Intel Xeon).", "The learned potential PET-OMat, screening and relaxations of candidate slabs, 5 runs: from 10 s (at most 96 atoms) to 8.8 min (at most 96 atoms, 12 faces) on 16 vCPUs (AMD EPYC), summing to 20 min.", "r²SCAN relaxation in a fixed cell, 6 runs (spin-polarised, cell with vacuum): from 39 s (48 atoms, 8 k-points, 6 steps) to 7.3 min (176 atoms, 5 k-points, 8 steps) on 16 vCPUs (AMD EPYC), summing to 15 min.", "r²SCAN single point, 13 runs (spin-polarised): from 8 s (16 atoms, 56 k-points) to 7.9 min (176 atoms, 12 k-points, cell with vacuum) on 16 vCPUs (AMD EPYC), summing to 18 min.", "r²SCAN single point with band energies, 3 runs (spin-polarised, cell with vacuum): from 2.1 min (80 atoms, 8 k-points, bands at 22 k-points) to 14 min (176 atoms, 12 k-points, bands at 14 k-points) on 16 vCPUs (AMD EPYC), summing to 20 min.", "r²SCAN single point with band energies (16 atoms, 32 k-points, bands at 1 k-point, spin-polarised): 17 s on 4 vCPUs (AMD EPYC).", "HSE06 single point with band energies (16 atoms, 32 k-points, bands at 2 k-points, spin-polarised): 49 s on 16 vCPUs (AMD EPYC).", "HSE06 single point, 2 runs (48 atoms, 6 k-points, spin-polarised, cell with vacuum): 46 to 56 min each on 16 vCPUs (AMD EPYC).", "HSE06 single point (112 atoms, 4 k-points, spin-polarised, cell with vacuum): 6.8 h on 32 vCPUs (Intel Xeon).", "HSE06 single point, with its SCF unconverged (112 atoms, 4 k-points, spin-polarised, cell with vacuum): 78 min on 32 vCPUs (Intel Xeon).", "Together these used 307 vCPU-hours.", "These runs were for 3 cuts of its faces together."]}}